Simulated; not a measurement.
{"formula": "Ca2AgSbS4", "space_group": "Fmm2", "property": "Pockels effect", "method": {"name": "r²SCAN perturbation theory for χ⁽²⁾, the Raman tensors, the Born charges and the vibrations at Γ, in a clamped cell at 0 K and at low optical frequency", "program": "The DFT code, with our own scripts for combining those by Veithen, Gonze and Ghosez's formula", "known_error": "In our tests of χ⁽²⁾, from which the electrons' part follows, on CdTe, ZnGeP₂, GaAs and ZnO, whose gaps in r²SCAN are under 1.5 eV, the largest entries were 1.2, 1.2, 1.35 and 3.2 times those measured with infrared light (ZnO's by Zu et al., arXiv:2304.14532), and a smaller entry was far rougher."}, "notes": ["The electrons' response keeps r²SCAN's own gap, which is about 1.2 eV on its k-mesh, though a mesh can miss the band edges. The electrons' part of r doesn't rest on the vibrations, and is given for its own best directions.", "The values leave out spin–orbit coupling.", "The remaining notes are on the crystal's structure and ground state.", "r²SCAN puts Cu's and Ag's filled d levels too high, so such a compound's gap is typically 0.6 to 1.1 eV too narrow, and can close."], "structure": {"cell": {"a": 7.994, "b": 11.362, "c": 8.059}, "sites": [["Ag", "4a", 0, 0, 0], ["Ca", "8b", 0.25, 0.25, 0.2162], ["Sb", "4a", 0, 0, 0.4883], ["S", "8c", 0, 0.2444, 0.4684], ["S", "8d", 0.2283, 0, 0.6943]], "relaxed_in": "r²SCAN", "starting_structure": "a calculated one from the Alexandria database"}, "values": {"largest_r_pm_per_V": null, "largest_n3r_pm_per_V": null, "largest_n3r_over_the_permittivity_along_the_field_pm_per_V": null, "largest_electrons_part_pm_per_V": 1.47, "refractive_indices_for_light_polarised": {"along a": 2.878, "along b": 2.939, "along c": 2.679}}, "ground_state": {"method": "r²SCAN", "program": "dft", "energy_above_hull_meV_per_atom": 13, "magnetic_order": "none"}, "notes_on_the_results": {"notes": ["No r is given. A polar vibration, at 15i cm⁻¹, is too near zero to tell whether the crystal would distort, since for such a vibration a real frequency under 20 cm⁻¹ can't be told from an imaginary one. That vibration's kinetic energy is 66% Ag and 26% S."]}, "run_times": {"this_property": ["r²SCAN DFPT Raman tensors and χ⁽²⁾ with their ground state (8 atoms, 4×4×4 k-mesh, 11×11×11 k-mesh for the density and further k-points of its own for the field's response): 7.0 min on 16 vCPUs (AMD EPYC).", "r²SCAN DFPT Γ-point phonons, permittivity and Born charges with their ground state (8 atoms, 128 k-points, 432-point k-mesh for the density and further k-points of its own for the field's response): 87 s on 16 vCPUs (AMD EPYC).", "r²SCAN DFPT Γ-point phonons with their ground state (8 atoms, 576 k-points): 66 s on 16 vCPUs (AMD EPYC).", "Together these used 2.6 vCPU-hours."]}}